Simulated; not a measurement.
{"formula": "Zn5Se4S", "space_group": "R3m", "property": "point defect", "of": {"defect": "Al on Zn's site", "site": ["Zn", "3a", 0, 0, 0.1978]}, "method": {"name": "r²SCAN supercell at one k-point, searched from several starting structures in PBEsol, corrected for its size, and set against HSE06's band edges", "program": "VASP 6.6.1, with our DFT code for the band edges and the permittivity, and pydefect 0.10.1 for the correction", "known_error": "Twenty donors' levels were 0.15 eV from measured ones on average, but the seven deeper than 0.1 eV were 0.4 off and the worst 1.4; formation energies were 0.5 eV off for Schottky and Frenkel pairs, nearly all in halides, and a like calculation of neutral oxygen vacancies was 0.8 eV off."}, "notes": ["The remaining notes are on the crystal's structure and ground state.", "The gap in r²SCAN is typically 20 to 30% too narrow, by our tests."], "caution": "Some of these results are doubtful; see the notes after them.", "values": {"host_band_gap_eV": 2.45, "stable_charges": [1, 0], "transition_levels": [{"charges": "+1/0", "above_valence_band_eV": 2.43, "below_conduction_band_eV": 0.02, "kind": "shallow donor"}], "formation_energy_with_fermi_level_at_valence_band_top_eV": {"+1": -1.31, "0": 1.11}, "formation_energy_with_fermi_level_in_mid_gap_eV": -0.09, "growth_for_these_energies": {"favours_the_defect": "most", "chemical_potentials_from_elements_at_0_K_eV": {"Al": -0.28, "Zn": 0.0}, "in_equilibrium_with": ["the phases into which the crystal would decompose, in its place", "elemental Zn", "solid ZnSe from the Materials Project", "solid ZnAl₂S₄ from the Materials Project"]}}, "structure": {"cell": {"a": 3.967, "c": 48.6}, "sites": [["Zn", "3a", 0, 0, 0], ["Zn", "3a", 0, 0, 0.1978], ["Zn", "3a", 0, 0, 0.3956], ["Zn", "3a", 0, 0, 0.5988], ["Zn", "3a", 0, 0, 0.7968], ["Se", "3a", 0, 0, 0.1474], ["Se", "3a", 0, 0, 0.5484], ["Se", "3a", 0, 0, 0.7464], ["Se", "3a", 0, 0, 0.9495], ["S", "3a", 0, 0, 0.3476]], "relaxed_in": "r²SCAN", "starting_structure": "a calculated one from the Materials Project"}, "ground_state": {"method": "r²SCAN", "program": "our DFT code", "energy_above_hull_meV_per_atom": 8, "magnetic_order": "none"}, "repeats": [{"of": "the study of a defect", "report": ["With r²SCAN, our DFT code recomputed the charge states that are stable or nearly so, on VASP's structures, with its own PAW files and elemental energies. The conditions of growth, the permittivity and HSE06's shift of the band edges weren't recomputed. Our DFT code's orbitals weren't examined, so VASP's runs decide which states count, and which of them move with a band edge. VASP's values are in brackets. Counting from the valence-band top, it has (+1/0) shallow, about 0.024 eV from the conduction-band bottom by a hydrogen-like model (shallow, about 0.024 eV from the conduction-band bottom by a hydrogen-like model). The defect's formation energy in mid-gap is −0.08 eV (−0.09 eV). A shallow level comes from our DFT code's own mass, but the search for a deeper state wasn't repeated.", "VASP finds no acceptor level, and the states that our DFT code repeated give none. A shallow level is a hydrogen-like estimate from our DFT code's own mass, and the search for a deeper state wasn't repeated."], "run_times": {"this_calculation": ["Our DFT code, r²SCAN single point, 2 runs (70 atoms, 1 k-point): 48 s and 62 s (charged cell) on 4 vCPUs (AMD EPYC).", "pydefect, finite-size charge corrections: 3 s on 4 vCPUs (AMD EPYC).", "Our DFT code, r²SCAN single point with band energies (10 atoms, 100 k-points, bands at 26 k-points): 17 s on 4 vCPUs (AMD EPYC).", "Together these used 8.7 vCPU-minutes."]}}], "notes_on_the_results": {"notes": ["Charges from +1 to −1 were calculated, in a supercell of 70 atoms whose images lie 10.5 Å apart. There, at one mean-value k-point, away from Γ, VASP relaxed twelve defect structures with PBEsol, and then, with r²SCAN, the best at each charge that the defect held. A relaxation stops, often at its first step in the second functional, once it is predicted to gain under 4 meV more in the first or 8 meV in the second, and that gain is counted. One that runs out of steps may have up to 50 meV left. The size correction (after Kumagai and Oba) uses a static permittivity of 9.3 to 9.4 by axis. Of three sites it is on the one that is lowest at a charge of +1, by 0.00 and 0.01 eV in PBEsol. Its other charges were started only there, and on another site its levels may differ. Of the five sites that Zn has, only three were calculated.", "Aligned by the mean electrostatic potential, HSE06's valence-band top lies 0.34 eV below r²SCAN's, and its conduction-band bottom 0.22 eV above r²SCAN's, whose gap is 1.89 eV with the supercell's settings. Unless it is said below, a deep level stays put while those edges move, so its depth changes by that edge's shift.", "The level (+1/0) is shallow: no deeper state of its electron was found by a search that began in PBEsol, and a hydrogen-like model with a calculated band mass of 0.15 free-electron masses binds it by roughly 0.024 eV.", "At a charge of +1, it has 4 Se at 2.39 Å, where Zn had 4 Se at 2.44 Å.", "These energies put the crystal 8 meV per atom above its competing phases of other formulas, which is within the functional's error, so it is taken as level with them, which narrows the chemical potentials' range or fixes them.", "With the Fermi level at the valence-band top, the formation energy is 4.80 eV at a charge of −1. By these runs that charge is never stable, and in a larger cell the defect may not keep it.", "With the Fermi level less than 1.31 eV above the valence-band top its energy is below zero, so it would form until it had pushed the Fermi level back.", "Only the nearest neighbours are listed, so longer bonds may be left out. HSE06 often makes so wide a gap too narrow, by a few tenths of an eV or, in the widest, by over 2 eV, so levels may lie further from one edge or both than is given, and one just inside the true gap may be missed. The edges' error also passes into the formation energies of charged states, and of those with a shallow or localised carrier."]}, "run_times": {"this_property": ["Our DFT code, r²SCAN single point (10 atoms, 49 k-points): 9 s on 4 vCPUs (AMD EPYC).", "Our DFT code, HSE06 single point (10 atoms, 49 k-points): 25 s on 16 vCPUs (AMD EPYC).", "Our DFT code, r²SCAN single point with band energies (10 atoms, 100 k-points, bands at 4 k-points): 13 s on 4 vCPUs (AMD EPYC).", "Our DFT code, r²SCAN DFPT Γ-point phonons, permittivity and Born charges with their ground state (10 atoms, 100 k-points, further k-points of its own for the field's response): 76 s on 16 vCPUs (AMD EPYC).", "pydefect, finite-size charge corrections, 12 runs: 2 to 3 s each on 4 vCPUs (AMD EPYC), summing to 29 s.", "Its runs, timed or not, include those on the perfect crystal, and any on an element, but not those behind its hull of competing phases."]}}